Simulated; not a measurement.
{"formula": "Br3Cl", "space_group": "P-1", "property": "electric field gradients and quadrupole couplings", "method": {"name": "r²SCAN+rVV10", "program": "dft", "known_error": "In our tests on 74 crystals, 83 quadrupole couplings of various elements lay typically 10% from the measured ones, and within 25% four times in five, though small ones can be far off."}, "notes": ["The gradients are for atoms at rest. Vzz is the tensor's principal value of largest size. A coupling is the size of eQVzz/h, for the isotope's tabulated quadrupole moment Q (Stone, IAEA, INDC(NDS)-0833, 2021). A site's number counts its element's sites in the structure's order.", "The remaining notes are on the crystal's structure and ground state.", "In a crystal of molecules, the gap in r²SCAN+rVV10 was typically 35 to 45% narrower than by G₀W₀ in our tests."], "caution": "The crystal's structure or ground state is in some doubt; see the notes after the results.", "values": {"sites": {"Br1": {"Vzz_1e21_V_per_m2": 77.1, "asymmetry": 0.64, "isotope": "79Br", "quadrupole_coupling_size_MHz": 575, "highest_NQR_line_MHz": 306}, "Br2": {"Vzz_1e21_V_per_m2": 115, "asymmetry": 0.13, "isotope": "79Br", "quadrupole_coupling_size_MHz": 862, "highest_NQR_line_MHz": 432}, "Br3": {"Vzz_1e21_V_per_m2": 112, "asymmetry": 0.04, "isotope": "79Br", "quadrupole_coupling_size_MHz": 833, "highest_NQR_line_MHz": 416}, "Cl": {"Vzz_1e21_V_per_m2": 34.4, "asymmetry": 0.34, "Vzz_axis": "towards a neighbouring Br", "isotope": "35Cl", "quadrupole_coupling_size_MHz": 67.9, "highest_NQR_line_MHz": 34.6}}}, "structure": {"cell": {"a": 5.62, "b": 5.51, "c": 8.558, "alpha": 100.82, "beta": 91.3, "gamma": 101.07}, "sites": [["Br", "2i", 0.1191, 0.2823, 0.2795], ["Br", "2i", 0.2155, 0.3239, 0.5987], ["Br", "2i", 0.3717, -0.0087, 0.2012], ["Cl", "2i", 0.3061, 0.3472, 0.8612]], "relaxed_in": "r²SCAN+rVV10", "starting_structure": "a calculated one from the Open Quantum Materials Database"}, "ground_state": {"method": "r²SCAN+rVV10", "program": "dft", "energy_above_hull_meV_per_atom": 20, "magnetic_order": "none"}, "notes_on_the_results": {"notes": ["By Löwdin's projections, Cl's p orbital along the axis of Vzz holds 1.33 electrons, and the two across it 1.92 each on average. These counts move charge from anions to cations, so they compare only between sites with like neighbours, and to about 0.03 electron. In our tests such counts followed large changes of a gradient, but not always those of about 10%.", "The remaining notes are on the crystal's structure and ground state.", "The crystal's relaxation moved far from the starting structure."]}, "run_times": {"this_property": ["r²SCAN+rVV10 single point with electric field gradients (8 atoms, 168 k-points): 8 s on 16 vCPUs (Intel Xeon).", "r²SCAN+rVV10 single point (8 atoms, 168 k-points): 12 s on 16 vCPUs (Intel Xeon).", "Together these used 5.3 vCPU-minutes."]}}